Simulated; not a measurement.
{"formula": "ErOF", "space_group": "R-3m", "property": "Seebeck coefficient against doping and temperature", "of": {"carriers": "holes"}, "method": {"name": "Boltzmann equation at a constant relaxation time, on HSE06's bands without spin–orbit coupling, as our own script fitted them to its levels and r²SCAN's", "program": "Our DFT code and BoltzTraP2 26.3.1", "known_error": "In our only tests with gaps over 1 eV in r²SCAN, on three oxides and TiCoSb, whose gaps reach 2.2 eV, it fell short of all 14 measured coefficients, typically by a third. Those tests were with spin–orbit coupling."}, "notes": ["BoltzTraP2 interpolated the bands from 118 k-points that symmetry leaves distinct, and misses further points near the edges by about 1 meV.", "Each mass is that of one parabolic band with as many holes and the same conductivity or Seebeck coefficient.", "While one sign of carrier conducts, the coefficient depends on how the relaxation time changes with energy, and not on its length. The second set of values has scattering in proportion to the density of states, which in doped crystals missed measurements by more, nearly always falling short, and sometimes had the wrong sign.", "Doping only moves the Fermi level in the static crystal's bands, which is crude at 10²¹ per cm³. Phonon drag and polarons are left out, and whether the crystal can be so doped or so heated isn't calculated.", "The remaining notes are on the crystal's structure and ground state.", "Er is calculated as trivalent, with its 4f electrons held in the core, so their moment and levels are left out. Its PAW file is pslibrary's, regenerated with an added f projector that was set by agreement with VASP.", "The gap in r²SCAN is usually too narrow, but the 4f levels that are left out, above all Pr's and Tb's, can really lie inside a wide gap, and make the real one narrower still."], "caution": "Some of these results are doubtful; see the notes after them.", "structure": {"cell": {"a": 3.745, "c": 18.623}, "sites": [["Er", "6c", 0, 0, 0.2416], ["O", "6c", 0, 0, 0.1212], ["F", "6c", 0, 0, 0.3695]], "relaxed_in": "r²SCAN", "starting_structure": "a calculated one from the Materials Project"}, "values": {"net_doping_per_cm3": [1e+18, 1e+19, 1e+20, 1e+21], "seebeck_coefficient_microvolt_per_K": {"300 K": [722, 524, 325, 130], "600 K": [781, 583, 384, 187], "900 K": [817, 619, 420, 223]}, "seebeck_coefficient_with_scattering_by_density_of_states_microvolt_per_K": {"300 K": [714, 516, 318, 123], "600 K": [764, 566, 368, 167], "900 K": [791, 593, 394, 194]}, "seebeck_coefficient_by_axis_microvolt_per_K": {"a": {"300 K": [722, 524, 325, 130], "600 K": [780, 581, 383, 185], "900 K": [814, 616, 417, 220]}, "c": {"300 K": [738, 541, 344, 160], "600 K": [946, 748, 552, 367], "900 K": [989, 791, 592, 390]}}, "conductivity_over_relaxation_time_1e18_per_ohm_m_s": {"300 K": [0.011, 0.11, 1.0, 10], "600 K": [0.0096, 0.096, 0.96, 9.2], "900 K": [0.0081, 0.081, 0.81, 7.7]}, "conductivity_over_relaxation_time_by_axis_1e18_per_ohm_m_s": {"a": {"300 K": [0.016, 0.16, 1.6, 15], "600 K": [0.014, 0.14, 1.4, 14], "900 K": [0.012, 0.12, 1.2, 11]}, "c": {"300 K": [0.00013, 0.0013, 0.013, 0.13], "600 K": [0.00022, 0.0022, 0.023, 0.27], "900 K": [0.00044, 0.0044, 0.044, 0.5]}}, "fermi_level_below_the_valence_band_top_eV": {"300 K": [-0.17, -0.11, -0.04, 0.04], "600 K": [-0.37, -0.25, -0.13, 0.01], "900 K": [-0.59, -0.42, -0.24, -0.04]}, "conductivity_mass_in_electron_masses": {"300 K": [2.7, 2.7, 2.7, 2.8], "600 K": [2.9, 2.9, 2.9, 3.0], "900 K": [3.5, 3.5, 3.5, 3.6]}, "seebeck_mass_in_electron_masses": {"300 K": [5.9, 5.9, 5.8, 5.0], "600 K": [4.6, 4.6, 4.6, 4.3], "900 K": [4.1, 4.1, 4.1, 3.9]}, "highest_power_factor_over_relaxation_time_1e10_W_per_m_K2_s": {"300 K": 18, "600 K": 32, "900 K": 38}, "doping_at_that_power_factor_per_cm3": {"300 K": 6e+20, "600 K": 1e+21, "900 K": 1e+21}, "seebeck_coefficient_at_that_power_factor_microvolt_per_K": {"300 K": 171, "600 K": 187, "900 K": 223}, "gap_of_these_bands_eV": 6.87}, "ground_state": {"method": "r²SCAN", "program": "our DFT code", "energy_above_hull_meV_per_atom": 0, "magnetic_order_without_4f_moments": "none"}, "notes_on_the_results": {"notes": ["The bands are r²SCAN's, corrected by a fit to HSE06's own levels at 58 k-points. Near the edges the fit misses a point that is left out of it by about 1 meV, on average.", "The bands have a gap of 6.87 eV, against a gap of 5.74 eV in r²SCAN. The 4f electrons of Er are held in the core. That leaves out their moments, which would scatter the carriers, and their levels, which may lie in the gap and trap them.", "Within 0.3 eV of their top, the valence bands have maxima at a point near k = (0.33, 0.32, 0.06) (2 valleys) and at Γ (one valley, 0.21 eV lower). Here k is in the reciprocal axes of the conventional cell. Valleys with a barrier of under 15 meV between them count as one.", "These bands leave out spin–orbit coupling, which our DFT code can't give with the PAW files that we made to hold 4f in the core. It would change the coefficient wherever it splits or moves a band's edge. In VASP's r²SCAN, the bands have a gap of 5.71 eV with it, and a gap of 5.74 eV without.", "The values without an axis are for grains of all orientations side by side. It can conduct under 5% as well along c as it does at best, so the coefficient there is of little use.", "The highest power factor is sought among the dopings of 10¹⁷ to 10²¹ per cm³ that give the coefficient the carriers' own sign, and leave the Fermi level within 0.5 eV of the gap. At 600 and 900 K it is still rising at one of those limits."]}, "run_times": {"this_property": ["Our DFT code, r²SCAN single point with band energies, 4 runs (6 atoms, 108 k-points): from 5 s (bands at 5 k-points) to 8 s (bands at 79 k-points) on 4 vCPUs (AMD EPYC), summing to 26 s.", "Gaussian-process model of a hybrid's correction to the bands, 3 runs: 1 s each on 4 vCPUs (Intel Xeon), summing to 3 s.", "Our DFT code, HSE06 single point with band energies, 2 runs (6 atoms, 64 k-points, light settings): 75 s (bands at 20 k-points) and 96 s (bands at 28 k-points) on 16 vCPUs (AMD EPYC).", "BoltzTraP2, band interpolation and Boltzmann transport (6 atoms, 4 bands, 118 irreducible k-points): 5 s on 4 vCPUs (Intel Xeon).", "BoltzTraP2, band interpolation and search for valleys (6 atoms, 4 bands, 118 irreducible k-points): 2 s on 4 vCPUs (Intel Xeon).", "Together these used 48 vCPU-minutes."]}}